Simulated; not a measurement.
{"material": "monolayer MoS₂ on As(01-12)", "family": "contacts to monolayer semiconductors", "design": {"channel": "MoS2", "contact": "As", "face": "(01-12)"}, "system": "monolayer MoS₂ on As(01-12)", "channel": "MoS₂", "contact": "As", "contact_structure": "arsenic type", "contact_face": "(01-12)", "method": "One unstrained sheet on a slab of the contact, relaxed in r²SCAN+rVV10 by our DFT code, with 0.1 eV of Gaussian smearing, from a structure that the learned potential PET-MAD had chosen and relaxed. The free sheet's HSE06 band edges, with spin–orbit shifts from r²SCAN in VASP, are placed by the electrostatic potential at the sheet's innermost atoms. The values are the cells' weighted mean.", "check_against_measurements": {"summary": "Against published spectra of 18 monolayers on clean conductors (such as those of Bruix et al.), hole barriers were 0.20 eV off (root mean square, and 0.64 at worst), and the change from one channel to another 0.13 eV off, while three monolayer transistors' electron barriers (Xing et al. and Liu et al.) were 0.16 to 0.63 eV under the calculated ones. The change from one contact to another is much less sure: in those spectra it was 0.23 eV off, no better than predicting no change (0.20), and in devices, mostly of thicker flakes that were calculated as one sheet, it was 0.34 eV off against 0.42, a gain that rests on one laboratory's series, with only 5 of 14 large calculated changes measured at half their size or more. One more measured contact gave no result, as its relaxation didn't settle. A later comparison, with one spectrum each of MoSSe, WSSe, PtTe₂, phosphorene, arsenene and PbI₂ (such as that of Sakano et al.), was worse: their hole barriers were 0.38 eV off (0.73 for phosphorene), and a change of channel 0.41 eV, against 0.73 for predicting none. Beyond those, only the dichalcogenides of Mo and W, PtSe₂, InSe and GaSe were compared. The other properties, the metallic compounds and most of the other contacts weren't.", "properties": {"electron barrier": {"bar": "missed, with an error of 0.23 eV in a change of contact in spectra, against 0.20 for predicting no change, though it met the bar in devices and, over all the spectra, for a change of channel", "least_change_taken_as_resolved": "0.45 eV"}, "hole barrier": {"bar": "missed, with an error of 0.23 eV in a change of contact in spectra, against 0.20 for predicting no change, though it met the bar in devices and, over all the spectra, for a change of channel", "least_change_taken_as_resolved": "0.45 eV"}}, "failed": {"a barrier's change between two contacts, against spectra": "an error in a change of 0.23 eV, against a bar of 0.40 and 0.20 for predicting no change, though it beat that against devices"}}, "limits": "This is an ideal, clean and static contact to an undoped sheet, unlike a metal that is evaporated straight onto one. The free sheet's edges are moved rigidly, which leaves out the contact's screening of the gap and the mixing of their states. Barriers read from transistors can be far lower. Only pure Fe, Co and Ni have spin, and no charge density wave is looked for, though a contact's free top layer can relax into one. The sheet can shift one thin slab's work function by up to about 0.3 eV.", "definitions": "The electron barrier is the sheet's conduction edge less the Fermi level, and the hole barrier the Fermi level less its valence edge. The spacing is between the two facing planes of atoms. The work of separation parts the two without letting either relax.", "free_sheet": {"structure": "2H", "lattice_A": [3.172, 3.172], "ionisation_energy_eV": 6.305, "electron_affinity_eV": 4.228}, "values": {"electron_barrier_eV": 0.38, "hole_barrier_eV": 1.697, "work_function_of_slab_underside_eV": 4.591, "vacuum_level_change_on_adding_sheet_eV": 0.023, "rigid_work_of_separation_J_per_m2": 0.389, "spacing_between_outer_planes_A": 3.219}, "cells": [{"contact_thickness": "8 planes", "contact_strains": [0.0002, -0.0332], "area_A2": 61.01, "weight": 0.5, "values": {"electron_barrier_eV": 0.276, "hole_barrier_eV": 1.801, "work_function_of_slab_underside_eV": 4.47, "vacuum_level_change_on_adding_sheet_eV": 0.04, "rigid_work_of_separation_J_per_m2": 0.38, "spacing_between_outer_planes_A": 3.247}, "largest_force_eV_per_A": 0.018, "structure_from_learned_potential": {"cell_A": [[-1.586, 8.242, 0.0], [-6.345, -5.495, 0.0], [0.0, 0.0, 28.66]], "symbols": ["Mo", "S", "S", "Mo", "S", "S", "Mo", "S", "S", "Mo", "S", "S", "Mo", "S", "S", "Mo", "S", "S", "Mo", "S", "S", "As", "As", "As", "As", "As", "As", "As", "As", "As", "As", "As", "As", "As", "As", "As", "As", "As", "As", "As", "As", "As", "As", "As", "As", "As", "As", "As", "As", "As", "As", "As", "As"], "positions_A": [[-4.918, -2.825, 20.102], [-4.915, -0.991, 21.656], [-4.913, -0.993, 18.548], [-6.502, -0.076, 20.101], [-6.502, 1.756, 21.658], [-6.5, 1.757, 18.545], [-3.327, -0.076, 20.099], [-3.332, 1.755, 21.657], [-3.328, 1.757, 18.543], [-4.916, 2.669, 20.1], [-4.917, 4.502, 21.657], [-4.916, 4.505, 18.548], [-0.157, -0.075, 20.101], [-0.158, 1.756, 21.66], [-0.16, 1.758, 18.547], [-1.744, 2.671, 20.102], [-1.744, 4.504, 21.66], [-1.743, 4.503, 18.55], [-3.328, 5.42, 20.102], [-3.33, 7.252, 21.659], [-3.323, 7.25, 18.546], [0.307, 0.268, 15.262], [-2.868, -2.486, 15.266], [-2.079, 3.008, 15.264], [-5.24, 0.27, 15.263], [-2.141, 0.549, 15.245], [-5.313, -2.194, 15.247], [-4.526, 3.293, 15.245], [-1.342, 6.05, 15.247], [-1.67, 5.766, 12.797], [-4.842, 3.018, 12.797], [-2.463, 0.271, 12.797], [-5.635, -2.476, 12.797], [-2.522, -2.184, 12.802], [-5.694, -4.931, 12.802], [-4.901, 0.563, 12.802], [-1.729, 3.311, 12.802], [-1.753, 3.289, 9.535], [-4.926, 0.542, 9.535], [-2.546, -2.205, 9.535], [-5.719, -4.952, 9.535], [-4.192, 3.582, 9.505], [-7.364, 0.834, 9.505], [-4.985, -1.913, 9.505], [-1.812, 0.834, 9.505], [-1.837, 0.813, 7.081], [-5.009, -1.934, 7.081], [-4.216, 3.56, 7.081], [-7.388, 0.813, 7.081], [-4.275, 1.105, 7.0], [-1.103, 3.853, 7.0], [-5.068, -4.389, 7.0], [-1.896, -1.642, 7.0]]}, "structure_after_dft": {"cell_A": [[-1.586, 8.242, 0.0], [-6.345, -5.495, 0.0], [0.0, 0.0, 28.66]], "symbols": ["Mo", "S", "S", "Mo", "S", "S", "Mo", "S", "S", "Mo", "S", "S", "Mo", "S", "S", "Mo", "S", "S", "Mo", "S", "S", "As", "As", "As", "As", "As", "As", "As", "As", "As", "As", "As", "As", "As", "As", "As", "As", "As", "As", "As", "As", "As", "As", "As", "As", "As", "As", "As", "As", "As", "As", "As", "As"], "positions_A": [[-4.917, -2.823, 20.036], [-4.914, -0.989, 21.588], [-4.91, -0.993, 18.482], [-6.5, -0.074, 20.03], [-6.503, 1.756, 21.586], [-6.496, 1.758, 18.472], [-3.325, -0.076, 20.031], [-3.327, 1.755, 21.587], [-3.332, 1.756, 18.473], [-4.915, 2.671, 20.035], [-4.914, 4.504, 21.59], [-4.919, 4.503, 18.483], [-0.155, -0.075, 20.027], [-0.159, 1.754, 21.586], [-0.158, 1.759, 18.468], [-1.743, 2.672, 20.029], [-1.741, 4.503, 21.584], [-1.742, 4.502, 18.469], [-3.327, 5.419, 20.029], [-3.325, 7.25, 21.584], [-3.326, 7.248, 18.468], [0.298, 0.26, 15.228], [-2.875, -2.488, 15.226], [-2.081, 3.005, 15.227], [-5.255, 0.261, 15.225], [-2.126, 0.563, 15.224], [-5.302, -2.186, 15.222], [-4.506, 3.307, 15.222], [-1.335, 6.059, 15.224], [-1.67, 5.766, 12.764], [-4.842, 3.018, 12.764], [-2.463, 0.271, 12.764], [-5.635, -2.476, 12.764], [-2.522, -2.184, 12.723], [-5.694, -4.931, 12.723], [-4.901, 0.563, 12.723], [-1.729, 3.311, 12.723], [-1.753, 3.289, 9.712], [-4.926, 0.542, 9.712], [-2.546, -2.205, 9.712], [-5.719, -4.952, 9.712], [-4.192, 3.582, 9.699], [-7.364, 0.834, 9.699], [-4.985, -1.913, 9.699], [-1.812, 0.834, 9.699], [-1.837, 0.813, 7.242], [-5.009, -1.934, 7.242], [-4.216, 3.56, 7.242], [-7.388, 0.813, 7.242], [-4.275, 1.105, 7.099], [-1.103, 3.853, 7.099], [-5.068, -4.389, 7.099], [-1.896, -1.642, 7.099]]}}, {"contact_thickness": "10 planes", "contact_strains": [0.0002, -0.0332], "area_A2": 61.01, "weight": 0.5, "values": {"electron_barrier_eV": 0.485, "hole_barrier_eV": 1.593, "work_function_of_slab_underside_eV": 4.712, "vacuum_level_change_on_adding_sheet_eV": 0.007, "rigid_work_of_separation_J_per_m2": 0.399, "spacing_between_outer_planes_A": 3.191}, "largest_force_eV_per_A": 0.015, "structure_from_learned_potential": {"cell_A": [[-1.586, 8.242, 0.0], [-6.345, -5.495, 0.0], [0.0, 0.0, 31.617]], "symbols": ["Mo", "S", "S", "Mo", "S", "S", "Mo", "S", "S", "Mo", "S", "S", "Mo", "S", "S", "Mo", "S", "S", "Mo", "S", "S", "As", "As", "As", "As", "As", "As", "As", "As", "As", "As", "As", "As", "As", "As", "As", "As", "As", "As", "As", "As", "As", "As", "As", "As", "As", "As", "As", "As", "As", "As", "As", "As", "As", "As", "As", "As", "As", "As", "As", "As"], "positions_A": [[-10.426, -2.912, 23.06], [-10.422, -1.078, 24.614], [-10.421, -1.08, 21.506], [-12.009, -0.161, 23.058], [-12.011, 1.67, 24.616], [-12.008, 1.672, 21.503], [-8.835, -0.164, 23.055], [-8.838, 1.668, 24.615], [-8.838, 1.669, 21.502], [-10.424, 2.582, 23.059], [-10.423, 4.416, 24.615], [-10.424, 4.415, 21.508], [-5.665, -0.16, 23.058], [-5.668, 1.671, 24.617], [-5.668, 1.674, 21.503], [-7.253, 2.587, 23.057], [-7.252, 4.419, 24.616], [-7.248, 4.42, 21.505], [-8.836, 5.334, 23.056], [-8.838, 7.165, 24.615], [-8.832, 7.165, 21.501], [0.263, 0.228, 18.218], [-2.9, -2.502, 18.214], [-2.111, 2.984, 18.214], [-5.286, 0.234, 18.217], [-2.161, 0.536, 18.124], [-5.324, -2.206, 18.128], [-4.534, 3.293, 18.126], [-1.365, 6.028, 18.126], [-1.67, 5.766, 15.632], [-4.842, 3.018, 15.632], [-2.463, 0.271, 15.632], [-5.635, -2.476, 15.632], [-2.522, -2.184, 15.633], [-5.694, -4.931, 15.633], [-4.901, 0.563, 15.633], [-1.729, 3.311, 15.633], [-1.753, 3.289, 12.708], [-4.926, 0.542, 12.708], [-2.546, -2.205, 12.708], [-5.719, -4.952, 12.708], [-4.192, 3.582, 12.536], [-7.364, 0.834, 12.536], [-4.985, -1.913, 12.536], [-1.812, 0.834, 12.536], [-1.837, 0.813, 9.875], [-5.009, -1.934, 9.875], [-4.216, 3.56, 9.875], [-7.388, 0.813, 9.875], [-4.275, 1.105, 9.815], [-1.103, 3.853, 9.815], [-5.068, -4.389, 9.815], [-1.896, -1.642, 9.815], [-3.507, 6.579, 7.257], [-6.679, 3.831, 7.257], [-4.3, 1.084, 7.257], [-1.127, 3.831, 7.257], [-4.359, -1.371, 7.0], [-1.186, 1.376, 7.0], [-6.738, 1.376, 7.0], [-3.566, 4.124, 7.0]]}, "structure_after_dft": {"cell_A": [[-1.586, 8.242, 0.0], [-6.345, -5.495, 0.0], [0.0, 0.0, 31.617]], "symbols": ["Mo", "S", "S", "Mo", "S", "S", "Mo", "S", "S", "Mo", "S", "S", "Mo", "S", "S", "Mo", "S", "S", "Mo", "S", "S", "As", "As", "As", "As", "As", "As", "As", "As", "As", "As", "As", "As", "As", "As", "As", "As", "As", "As", "As", "As", "As", "As", "As", "As", "As", "As", "As", "As", "As", "As", "As", "As", "As", "As", "As", "As", "As", "As", "As", "As"], "positions_A": [[-10.424, -2.886, 22.923], [-10.42, -1.053, 24.476], [-10.418, -1.056, 21.368], [-12.006, -0.138, 22.918], [-12.009, 1.693, 24.475], [-12.005, 1.694, 21.36], [-8.832, -0.14, 22.916], [-8.834, 1.69, 24.474], [-8.839, 1.694, 21.359], [-10.422, 2.607, 22.922], [-10.42, 4.44, 24.476], [-10.425, 4.44, 21.37], [-5.662, -0.138, 22.916], [-5.666, 1.692, 24.475], [-5.665, 1.696, 21.358], [-7.251, 2.609, 22.917], [-7.249, 4.44, 24.472], [-7.247, 4.439, 21.357], [-8.834, 5.356, 22.915], [-8.833, 7.186, 24.471], [-8.831, 7.186, 21.354], [0.275, 0.235, 18.17], [-2.898, -2.507, 18.17], [-2.105, 2.986, 18.168], [-5.276, 0.236, 18.172], [-2.146, 0.541, 18.082], [-5.32, -2.202, 18.086], [-4.528, 3.29, 18.083], [-1.352, 6.037, 18.085], [-1.67, 5.766, 15.619], [-4.842, 3.018, 15.619], [-2.463, 0.271, 15.619], [-5.635, -2.476, 15.619], [-2.522, -2.184, 15.613], [-5.694, -4.931, 15.613], [-4.901, 0.563, 15.613], [-1.729, 3.311, 15.613], [-1.753, 3.289, 12.834], [-4.926, 0.542, 12.834], [-2.546, -2.205, 12.834], [-5.719, -4.952, 12.834], [-4.192, 3.582, 12.613], [-7.364, 0.834, 12.613], [-4.985, -1.913, 12.613], [-1.812, 0.834, 12.613], [-1.837, 0.813, 9.969], [-5.009, -1.934, 9.969], [-4.216, 3.56, 9.969], [-7.388, 0.813, 9.969], [-4.275, 1.105, 9.935], [-1.103, 3.853, 9.935], [-5.068, -4.389, 9.935], [-1.896, -1.642, 9.935], [-3.507, 6.579, 7.452], [-6.679, 3.831, 7.452], [-4.3, 1.084, 7.452], [-1.127, 3.831, 7.452], [-4.359, -1.371, 7.234], [-1.186, 1.376, 7.234], [-6.738, 1.376, 7.234], [-3.566, 4.124, 7.234]]}}], "run_times": ["starting structure from the learned potential PET-MAD, 2 runs (53 to 61 atoms): 31 to 34 s each on 16 vCPUs (AMD EPYC).", "r²SCAN+rVV10 relaxation in our DFT code, 2 runs (53 to 61 atoms): 270 to 672 s each on 16 vCPUs (AMD EPYC).", "r²SCAN+rVV10 single point in our DFT code, 2 runs (53 to 61 atoms): 116 to 153 s each on 16 vCPUs (AMD EPYC).", "r²SCAN+rVV10 single points on the whole and its two parts in our DFT code, 2 runs (53 to 61 atoms): 102 to 145 s each on 16 vCPUs (AMD EPYC)."]}